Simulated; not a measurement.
{"formula": "AgCuRuO4", "space_group": "Imma", "property": "electric field gradients and quadrupole couplings", "method": {"name": "r²SCAN+U (U = 3 eV on Cu)", "program": "dft", "known_error": "In our tests on 74 crystals, none a known magnet or with a U, 83 quadrupole couplings lay typically 10% from the measured ones, but small ones can be far off, and in four salts with nearly degenerate d orbitals Fe's Mössbauer splittings were mostly 1.6 to 3 times too large."}, "notes": ["The gradients are for atoms at rest. Vzz is the tensor's principal value of largest size. A coupling is the size of eQVzz/h, for the isotope's tabulated quadrupole moment Q (Stone, IAEA, INDC(NDS)-0833, 2021). A site's number counts its element's sites in the structure's order.", "The gradients are those of the magnetic state, whose order, uneven filling of the orbitals or slight distortion can give a site a gradient or an asymmetry that the structure's symmetry forbids. Where it makes a site's atoms differ, the largest is given. An NQR line leaves out the hyperfine field of that order, which would split it.", "The remaining notes are on the crystal's structure and ground state.", "r²SCAN+U can choose the wrong magnetic order, or give one to a crystal that really has none.", "Where Cu is beyond divalent, the gap and the moments can be false: r²SCAN with a U gave both to LaCuO₃, whose films are paramagnetic metals (Wang et al., arXiv:2504.07369, 2025)."], "caution": "Some of these results are doubtful; see the notes after them.", "structure": {"cell": {"a": 5.648, "b": 6.005, "c": 10.033}, "sites": [["Ag", "4e", 0, 0.25, 0.6678], ["Cu", "4c", 0.25, 0.25, 0.25], ["Ru", "4a", 0, 0, 0], ["O", "8h", 0, 0.0411, 0.1951], ["O", "8i", 0.2247, 0.25, 0.9914]], "relaxed_in": "r²SCAN+U (U = 3 eV on Cu)", "starting_structure": "a calculated one from the Alexandria database"}, "values": {"sites": {"Ag": {"Vzz_1e21_V_per_m2": -4.94, "asymmetry": 0.69}, "Cu": {"Vzz_1e21_V_per_m2": -10.1, "asymmetry": 0.42, "Vzz_axis": "at 90° to its shortest bond (to O)", "isotope": "63Cu", "quadrupole_coupling_size_MHz": 53.8, "highest_NQR_line_MHz": 27.7}, "Ru": {"Vzz_1e21_V_per_m2": 5.91, "asymmetry": 0.9, "isotope": "101Ru", "quadrupole_coupling_size_MHz": 65.8, "highest_NQR_line_MHz": 17.7}, "O1": {"Vzz_1e21_V_per_m2": 3.38, "asymmetry": 0.74, "isotope": "17O", "quadrupole_coupling_size_MHz": 2.09, "highest_NQR_line_MHz": 0.578}, "O2": {"Vzz_1e21_V_per_m2": -6.24, "asymmetry": 0.26, "isotope": "17O", "quadrupole_coupling_size_MHz": 3.86, "highest_NQR_line_MHz": 1.14}}}, "ground_state": {"method": "r²SCAN+U", "program": "dft", "energy_above_hull_meV_per_atom": 25, "magnetic_order": "ferrimagnetic"}, "notes_on_the_results": {"notes": ["By Löwdin's projections, Cu's d orbitals hold 9.33 electrons, and dxy + dx²−y² − (dxz + dyz)/2 − dz² is −0.58, with z along the axis of Vzz. These counts move charge from anions to cations, so they compare only between sites with like neighbours, and to about 0.03 electron. A positive imbalance makes Vzz more positive, but uneven p orbitals, which aren't counted, often outweigh it.", "Where the asymmetry is near 1, Vzz's sign and axis say little.", "The remaining notes are on the crystal's structure and ground state.", "The electrons with a U may settle in several states, and this is the lowest that a search found in this cell.", "The crystal has moments on Ru, which has no U, and in our tests on such compounds so narrow a gap in r²SCAN+U was typically a seventh of HSE06's.", "The ground state leaves out spin–orbit coupling, which is strong on Ru, and can change or remove the moments, and with them the order and any gap."]}, "run_times": {"this_property": ["r²SCAN+U single point with electric field gradients, 2 runs (14 atoms, spin-polarised): 40 s (576 k-points) and 66 s (1,152 k-points) on 16 vCPUs (AMD EPYC).", "r²SCAN+U single point (14 atoms, 576 k-points, spin-polarised): 45 s on 16 vCPUs (AMD EPYC).", "Together these used 40 vCPU-minutes."]}}